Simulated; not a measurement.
{"formula": "Cs2AlF5", "space_group": "Pmn2_1", "property": "band gap under pressure", "method": {"name": "r²SCAN, from cells of slightly less and more volume with the shape and atoms relaxed, at 0 K", "program": "dft", "known_error": "In our tests of r²SCAN on nine mostly stiff crystals without moments, the gap's dE/d ln V was on average 1.0 eV from the measured one and its dE/dP 7 meV per GPa, though a soft crystal's error per GPa can be many times that."}, "notes": ["The remaining notes are on the crystal's structure and ground state.", "The gap of a halide in r²SCAN is typically 25 to 35% too narrow, by our tests."], "structure": {"cell": {"a": 6.323, "b": 12.727, "c": 11.46}, "sites": [["Cs", "2a", 0, 0.0096, 0], ["Cs", "2a", 0, 0.2343, 0.3303], ["Cs", "2a", 0, 0.3537, 0.9554], ["Cs", "2a", 0, 0.5618, 0.682], ["Cs", "2a", 0, 0.6644, 0.0372], ["Cs", "2a", 0, 0.819, 0.3317], ["Al", "2a", 0, 0.0899, 0.6649], ["Al", "2a", 0, 0.5281, 0.3241], ["Al", "2a", 0, 0.8775, 0.6716], ["F", "2a", 0, 0.1574, 0.7973], ["F", "2a", 0, 0.4408, 0.1973], ["F", "2a", 0, 0.6184, 0.4459], ["F", "2a", 0, 0.8122, 0.8059], ["F", "2a", 0, 0.9809, 0.5493], ["F", "4b", 0.1867, 0.9849, 0.7282], ["F", "4b", 0.209, 0.1539, 0.5965], ["F", "4b", 0.2031, 0.6089, 0.2559], ["F", "4b", 0.2101, 0.8105, 0.607], ["F", "4b", 0.2032, 0.4479, 0.3924]], "relaxed_in": "r²SCAN", "starting_structure": "a measured one from the Crystallography Open Database"}, "values": {"gap_slope_with_pressure_meV_per_GPa": 146, "gap_slope_with_log_volume_eV": -3.6, "least_direct_gap_slope_with_log_volume_eV": -3.95, "hydrostatic_bulk_modulus_GPa": 24.7}, "ground_state": {"method": "r²SCAN", "program": "dft", "energy_above_hull_meV_per_atom": 0, "band_gap_eV": 6.88, "magnetic_order": "none"}, "notes_on_the_results": {"notes": ["With 2% less and more volume (steps of 0.02 in ln V), and the shape and atoms relaxed, the pressure changes by +0.53 and −0.46 GPa, which is a bulk modulus of 24.7 GPa. Each 1% of volume changes a by 0.25%, b by 0.41% and c by 0.34%.", "The r²SCAN gap changes by +74 meV when squeezed and by −70 meV when stretched, so dE/d ln V is −3.60 eV and dE/dP is 146.1 meV per GPa.", "The least direct gap changes by +82 meV when squeezed and by −76 meV when stretched, so its dE/d ln V is −3.95 eV and its dE/dP is 160.1 meV per GPa."]}, "run_times": {"this_property": ["r²SCAN relaxation in a fixed cell, 6 runs (48 atoms, 54 k-points): from 36 s (2 steps) to 94 s (6 steps) on 16 vCPUs, summing to 6.8 min.", "r²SCAN single point with band energies, 3 runs (48 atoms, 12 k-points, bands at 21 k-points): 21 to 36 s each on 16 vCPUs, summing to 78 s.", "Together these used 2.2 vCPU-hours."]}}